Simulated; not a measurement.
{"formula": "TiCu2Zn2", "space_group": "Immm", "property": "electric field gradients and quadrupole couplings", "method": {"name": "r²SCAN", "program": "dft", "known_error": "In our tests on 74 crystals, none a known magnet or with a U, 83 quadrupole couplings lay typically 10% from the measured ones, but small ones can be far off, and in four salts with nearly degenerate d orbitals Fe's Mössbauer splittings were mostly 1.6 to 3 times too large."}, "notes": ["The gradients are for atoms at rest. Vzz is the tensor's principal value of largest size. A coupling is the size of eQVzz/h, for the isotope's tabulated quadrupole moment Q (Stone, IAEA, INDC(NDS)-0833, 2021).", "The gradients are those of the magnetic state, whose order, uneven filling of the orbitals or slight distortion can give a site a gradient or an asymmetry that the structure's symmetry forbids. Where it makes a site's atoms differ, the largest is given. An NQR line leaves out the hyperfine field of that order, which would split it."], "caution": "Some of these results are doubtful; see the notes after them.", "structure": {"cell": {"a": 2.74, "b": 4.232, "c": 11.659}, "sites": [["Ti", "2a", 0, 0, 0], ["Cu", "4j", 0.5, 0, 0.2117], ["Zn", "4i", 0, 0, 0.3941]], "relaxed_in": "r²SCAN", "starting_structure": "a calculated one from the Alexandria database"}, "values": {"sites": {"Ti": {"Vzz_1e21_V_per_m2": -5.78, "asymmetry": 0.3, "isotope": "49Ti", "quadrupole_coupling_size_MHz": 34.5, "highest_NQR_line_MHz": 7.33}, "Cu": {"Vzz_1e21_V_per_m2": 0.91, "asymmetry": 0.26, "Vzz_axis": "along a (towards a neighbouring Cu)", "isotope": "63Cu", "quadrupole_coupling_size_MHz": 4.83, "highest_NQR_line_MHz": 2.44}, "Zn": {"Vzz_1e21_V_per_m2": 4.65, "asymmetry": 0.6, "isotope": "67Zn", "quadrupole_coupling_size_MHz": 13.7, "highest_NQR_line_MHz": 3.87}}}, "ground_state": {"method": "r²SCAN", "program": "dft", "energy_above_hull_meV_per_atom": 83, "magnetic_order": "antiferromagnetic", "kind_of_order_is_decided_in_this_method": false}, "notes_on_the_results": {"notes": ["By Löwdin's projections, Cu's d orbitals hold 9.78 electrons, and dxy + dx²−y² − (dxz + dyz)/2 − dz² is −0.02, with z along the axis of Vzz. These counts move charge from anions to cations, so they compare only between sites with like neighbours, and to about 0.03 electron. A positive imbalance makes Vzz more positive, but uneven p orbitals, which aren't counted, often outweigh it.", "At Ti and Zn, a coarser mesh of k-points may change the gradient by up to a quarter, or by 0.04 × 10²¹ V/m² where it is small.", "The remaining notes are on the crystal's structure and ground state.", "The magnetic order is undecided, since the lowest states are too close to rank with confidence. Only some starts reach its moments, and DFT often gives such a metal moments that the real one lacks, so this one's may not be real."]}, "run_times": {"this_property": ["r²SCAN single point with electric field gradients, 2 runs (10 atoms, spin-polarised): 94 s (1,320 k-points) and 3.0 min (2,800 k-points) on 16 vCPUs (AMD EPYC).", "r²SCAN single point (10 atoms, 648 k-points, spin-polarised): 65 s on 16 vCPUs (AMD EPYC).", "Together these used 90 vCPU-minutes."]}}